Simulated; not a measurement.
{"formula": "Ni3Rh4Si", "space_group": "I4/mmm", "property": "relaxed structure and formation energy", "method": {"name": "r²SCAN", "program": "dft", "known_error": "On magnetic metals in our tests, it missed measured formation enthalpies by 0.08 eV per atom and volumes by 2% on average. Its competing phases and elements may have used any of our builds. Put on one zero, their energies agreed within 0.13 meV per atom in nine of ten, but about one magnetic run in fifty ended in another state."}, "notes": ["A learned potential took the relaxation's first steps, and DFT finished it. No distortion of lower symmetry was looked for, except any that an order of spins or orbitals brings, so the crystal may be unstable against one.", "The hull is built from a list of measured and predicted phases of these elements, in the same method. Most of those were relaxed by a learned potential and then loosely by DFT, which in a few left the potential's cell as it was.", "In our tests the cohesive energies of 22 transition metals missed by 0.4 eV per atom on average, and a compound carries its elements' errors in proportion.", "The states at the Fermi level are averaged over about 0.1 eV.", "A label such as Ni1 counts that element's sites, in the structure's order.", "The formation energy is relative to ferromagnetic fcc Ni, fcc Rh and diamond Si.", "Our list of phases has no other structure of this formula, so none was compared.", "r²SCAN can give a metal moments that are too large, or that the real one lacks, and can choose the wrong order."], "caution": "Some of these results are doubtful; see the notes after them.", "values": {"formation_energy_eV_per_atom": -0.213, "energy_above_hull_meV_per_atom": 68, "cohesive_energy_eV_per_atom": 5.26, "band_gap_eV": 0.0, "states_at_fermi_level_per_eV_per_atom": 0.83, "unenhanced_sommerfeld_coefficient_mJ_per_K2_per_mol_of_atoms": 1.95, "density_g_per_cm3": 10.31, "volume_Å3_per_atom": 12.4, "magnetic_order": "ferrimagnetic", "kind_of_order_is_decided_in_this_method": false, "net_moment_μB_per_formula_unit": 2.22, "dimensions_of_bonding": 3, "is_polar": false, "nearest_neighbours_Å": {"Ni–Rh": 2.49, "Rh–Si": 2.49}, "neighbours": {"Ni1": "8 Rh at 2.49 Å and 4 Si at 2.83 Å", "Ni2": "8 Rh (4 at 2.55 and 4 at 2.59 Å) and 4 Ni at 2.83 Å", "Rh": "6 Ni (2 at 2.49, 2 at 2.55 and 2 at 2.59 Å), 2 Si at 2.49 Å and 5 Rh (4 at 2.83 and 1 at 2.96 Å)", "Si": "8 Rh at 2.49 Å and 4 Ni at 2.83 Å"}, "lowest_mixture_of_other_formulas": [{"formula": "Ni4Rh", "space_group": "I4/m", "share_of_atoms": 0.469, "formation_energy_eV_per_atom": -0.002, "structure_is_from": "Alexandria"}, {"formula": "Rh2Si", "space_group": "Pnma", "share_of_atoms": 0.375, "formation_energy_eV_per_atom": -0.748, "structure_is_from": "the Materials Project"}, {"formula": "Rh", "share_of_atoms": 0.156}], "energy_above_that_mixture_meV_per_atom": 68}, "structure": {"cell": {"a": 4.007, "c": 12.357}, "sites": [["Ni", "2a", 0, 0, 0], ["Ni", "4e", 0, 0, 0.2471], ["Rh", "8g", 0, 0.5, 0.1197], ["Si", "2b", 0, 0, 0.5]], "relaxed_in": "r²SCAN", "before_relaxation": {"source": "a calculated one from the Alexandria database", "space_group": "I4/mmm", "cell": {"a": 3.924, "c": 13.255}, "sites": [["Ni", "2a", 0, 0, 0], ["Ni", "4e", 0, 0, 0.2469], ["Rh", "8g", 0, 0.5, 0.1195], ["Si", "2b", 0, 0, 0.5]]}}, "notes_on_the_results": {"notes": ["The magnetic order is undecided, since the lowest states are too close to rank with confidence."]}, "run_times": {"relaxation_and_ground_state": ["The learned potential PET-OMat, first guess at the structure, which DFT may not use (8 atoms): 10 s on 4 vCPUs (AMD EPYC).", "r²SCAN single point (8 atoms, 100 k-points, spin-polarised): 2.6 min on 4 vCPUs (AMD EPYC).", "r²SCAN relaxation, 5 runs (spin-polarised): from 8 s (8 atoms, 400 k-points, 2 steps) to 25 s (16 atoms, 432 k-points, 5 steps) on 16 vCPUs, summing to 79 s.", "r²SCAN single point, 11 runs: from 9 s (8 atoms, 512 k-points, light settings) to 25 s (8 atoms, 864 k-points, spin-polarised) on 4 vCPUs (AMD EPYC), summing to 2.9 min.", "r²SCAN single point, 9 runs (16 atoms, spin-polarised): from 9 s (256 k-points, light settings) to 24 s (288 k-points, light settings) on 16 vCPUs (AMD EPYC), summing to 2.2 min.", "r²SCAN single point with band energies (8 atoms, 864 k-points, bands at 187 k-points, spin-polarised): 14 s on 16 vCPUs (AMD EPYC).", "Together these used 82 vCPU-minutes."]}}